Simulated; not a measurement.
{"formula": "FeSiF6", "space_group": "P-1", "property": "relaxed structure and formation energy", "method": {"name": "r²SCAN+U (U = 2.5 eV on Fe)", "program": "dft", "known_error": "On oxides and halides with a U in our tests, it missed measured formation enthalpies by 0.03 eV per atom and volumes by 1% on average. Its competing phases and elements may have used one too. Put on one zero, their energies agreed within 0.13 meV per atom in nine of ten, but about one magnetic run in fifty ended in another state."}, "notes": ["The hull is built from a list of measured and predicted phases of these elements, in the same method. Most of those were relaxed by a learned potential and then loosely by DFT, which in a few left the potential's cell as it was.", "The energies of the metals with a U, and of O₂, F₂ and Cl₂, each have a shift that is fitted to measured formation enthalpies.", "In our tests on fluorides of Cr and Co, the method favoured the metal's higher valence by about 0.2 eV per metal atom, which bears on the energy above the hull.", "A label such as F1 counts that element's sites, in the structure's order.", "The formation energy is relative to Fe's fitted energy, diamond Si and F₂'s fitted energy.", "Our list of phases has no other structure of this formula, so none was compared.", "Its gap is called direct or indirect in the zone of the magnetic cell, which is twice as large as the crystal's primitive cell and folds its bands.", "In our tests on five chlorides and bromides, the gap in r²SCAN with a U was up to 1.5 eV too narrow. We have tested no fluoride, whose gap may be several eV too narrow.", "r²SCAN+U can choose the wrong magnetic order, or give one to a crystal that really has none."], "caution": "Some of these results are doubtful; see the notes after them.", "values": {"formation_energy_eV_per_atom": -3.109, "energy_above_hull_meV_per_atom": 0, "band_gap_eV": 3.52, "gap_is_direct": false, "least_direct_gap_eV": 3.54, "density_g_per_cm3": 3.59, "volume_Å3_per_atom": 11.45, "magnetic_order": "antiferromagnetic", "kind_of_order_is_decided_in_this_method": false, "net_moment_μB_per_formula_unit": 0.0, "dimensions_of_bonding": 3, "is_polar": false, "nearest_neighbours_Å": {"Si–F": 1.69, "Fe–F": 2.05}, "neighbours": {"Fe": "6 F (2 at 2.05, 2 at 2.08 and 2 at 2.10 Å) [FeF₆ octahedron]", "Si": "6 F (4 at 1.69 and 2 at 1.70 Å) [SiF₆ octahedron]", "F1": "1 Si at 1.69 Å and 1 Fe at 2.08 Å (Si–F–Fe 143°)", "F2": "1 Si at 1.70 Å and 1 Fe at 2.05 Å (Si–F–Fe 146°)", "F3": "1 Si at 1.69 Å and 1 Fe at 2.10 Å (Si–F–Fe 143°)"}, "shortest_distances_of_other_pairs_Å": {"Fe–Si": 3.58}, "lowest_mixture_of_other_formulas": [{"formula": "SiF4", "space_group": "I-43m", "share_of_atoms": 0.625, "formation_energy_eV_per_atom": -3.397, "structure_is_from": "the Materials Project"}, {"formula": "FeF2", "space_group": "P4_2/mnm", "share_of_atoms": 0.375, "formation_energy_eV_per_atom": -2.537, "structure_is_from": "the Materials Project"}], "energy_above_that_mixture_meV_per_atom": -34}, "structure": {"cell": {"a": 4.847, "b": 4.92, "c": 5.199, "alpha": 62.79, "beta": 62.45, "gamma": 60.87}, "sites": [["Fe", "1a", 0, 0, 0], ["Si", "1h", 0.5, 0.5, 0.5], ["F", "2i", 0.1581, 0.3967, 0.7273], ["F", "2i", 0.275, 0.8338, 0.2796], ["F", "2i", 0.4031, 0.7213, 0.7189]], "relaxed_in": "r²SCAN+U (U = 2.5 eV on Fe)", "before_relaxation": {"source": "a calculated one from the Alexandria database", "space_group": "P-1", "cell": {"a": 4.992, "b": 5.053, "c": 5.288, "alpha": 62.27, "beta": 61.95, "gamma": 60.79}, "sites": [["Fe", "1a", 0, 0, 0], ["Si", "1h", 0.5, 0.5, 0.5], ["F", "2i", 0.1708, 0.3807, 0.7273], ["F", "2i", 0.274, 0.8216, 0.2803], ["F", "2i", 0.3871, 0.7215, 0.7208]]}}, "notes_on_the_results": {"notes": ["DFT reaches this structure both by itself and after a learned potential has taken the relaxation's first steps. No distortion of lower symmetry was looked for, except any that an order of spins or orbitals brings, so the crystal may be unstable against one.", "The lowest orders that were compared lie within 1 meV per magnetic atom of each other, so in this method the crystal would order only below about 10 K, if at all, unless other pairs of spins couple more strongly.", "The relaxed crystal is itself among the listed phases, one from Alexandria.", "The magnetic order is undecided, since the lowest states are too close to rank with confidence.", "Occupations of the d shells' natural orbitals, out of 1 for each spin, with U = 2.5 eV on Fe: Fe, majority 1.00 × 4, 0.99 and minority 1.00, 0.07, 0.06, 0.02 × 2.", "The electrons with a U may settle in several states, and this is the lowest that a search found in this cell."]}, "run_times": {"relaxation_and_ground_state": ["The learned potential PET-OMat, first guess at the structure, which DFT may not use (8 atoms): 8 s on 4 vCPUs (AMD EPYC).", "r²SCAN+U single point, 16 runs: from 5 s (8 atoms, 4×4×4 k-mesh, light settings) to 23 s (8 atoms, 5×5×5 k-mesh, spin-polarised) on 4 vCPUs, summing to 3.9 min.", "r²SCAN+U search for the lowest filling of the orbitals, 3 runs (spin-polarised, light settings): from 17 s (16 atoms, 18 k-points) to 22 s (8 atoms, 3×3×3 k-mesh) on 4 vCPUs (Intel Xeon), summing to 59 s.", "r²SCAN+U relaxation, 5 runs (spin-polarised): from 9 s (8 atoms, 4×4×4 k-mesh, 8 steps) to 28 s (8 atoms, 480 k-points, 2 steps) on 16 vCPUs (AMD EPYC), summing to 1.7 min.", "r²SCAN+U single point with band energies, 2 runs (16 atoms, 240 k-points, spin-polarised): 18 s (bands at 30 k-points) and 32 s (bands at 211 k-points) on 16 vCPUs (AMD EPYC).", "Together these used 60 vCPU-minutes."]}}